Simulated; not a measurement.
{"formula": "Ba2YGaTe5", "space_group": "Cmc2_1", "property": "surface energy and band edges", "of": {"face": "(0 0 1)", "terminations": ["half a plane of Ba, with Te at 0.25 Å beneath it as cut", "half a plane of Ba, with Te at 1.12 Å beneath it as cut"]}, "method": {"name": "r²SCAN+rVV10 on a slab", "program": "dft"}, "notes": ["The cut leaves half of one plane on each side, and a face that ends in a whole plane can have very different values.", "The cut breaks 13.3 Ba–Te (3.42 to 3.97 Å) bonds per nm², for the two new faces together.", "The slab's two sides differ, so its energy and stress are their means, and any pair of numbers is in the order of the terminations.", "The slab is bare and stoichiometric. A learned potential (PET-OMat) chose its cut.", "The values leave out spin–orbit coupling.", "The remaining notes are on the crystal's structure and ground state.", "Without spin–orbit coupling, a narrow gap in r²SCAN+rVV10 of a compound of Sb, Te, Hg or Tl can be too wide as well as too narrow.", "With spin–orbit coupling a gap in r²SCAN+rVV10 is usually too narrow, so it needn't be nearer the real one than the gap without."], "caution": "Some of these results are doubtful; see the notes after them.", "structure": {"cell": {"a": 4.467, "b": 20.16, "c": 14.149}, "sites": [["Ba", "4a", 0, 0.1215, 0], ["Ba", "4a", 0, 0.1268, 0.3612], ["Y", "4a", 0, 0.204, 0.6625], ["Ga", "4a", 0, 0.4405, 0.2609], ["Te", "4a", 0, 0.0439, 0.653], ["Te", "4a", 0, 0.2969, 0.0175], ["Te", "4a", 0, 0.3126, 0.3168], ["Te", "4a", 0, 0.3518, 0.6795], ["Te", "4a", 0, 0.4984, 0.9207]], "relaxed_in": "r²SCAN+rVV10", "starting_structure": "a measured one from the Crystallography Open Database", "slab": {"atoms": 72, "thickness_A": 28.3, "surface_cell": {"a": 8.93, "b": 10.32, "gamma": 77.5}}}, "values": {"mean_surface_energy_J_per_m2": null, "ionisation_energy_eV": null, "electron_affinity_eV": null}, "ground_state": {"method": "r²SCAN+rVV10", "program": "dft", "energy_above_hull_meV_per_atom": 0, "magnetic_order": "none"}, "notes_on_the_results": {"notes": ["As cut, the slab seems to have an electric field inside, from a polar cut or from charge that passes between its sides, and it wasn't relaxed. Another termination of this face needn't have one. Such a field tilts a slab's levels, and makes its energy depend on its thickness. So its figures are unreliable, and none is given as a value."], "on_the_method": {"known_error": "None applies, since it gives no value."}}, "run_times": {"this_property": ["The learned potential PET-OMat, first guess at the structure, which DFT may not use (18 atoms): 10 s on 4 vCPUs (AMD EPYC).", "The learned potential PET-OMat, screening and relaxations of candidate slabs, 4 runs (at most 128 atoms): from 56 s (1 face) to 6.5 min (15 faces) on 16 vCPUs, summing to 10 min.", "r²SCAN+rVV10 relaxation in a fixed cell, 2 runs (36 atoms, 10 k-points, cell with vacuum): 8.0 min (5 steps) and 10 min (6 steps) on 4 vCPUs.", "r²SCAN+rVV10 relaxation in a fixed cell (54 atoms, 10 k-points, cell with vacuum, 6 steps): 2.2 min on 16 vCPUs (AMD EPYC).", "r²SCAN+rVV10 single point, 6 runs: from 76 s (18 atoms, 63 k-points) to 10 min (18 atoms, 390 k-points) on 4 vCPUs (Intel Xeon), summing to 24 min.", "r²SCAN+rVV10 single point, 2 runs (cell with vacuum): 1.8 min (54 atoms, 14 k-points) and 3.1 min (36 atoms, 78 k-points) on 16 vCPUs.", "r²SCAN+rVV10 single point with band energies (54 atoms, 14 k-points, bands at 21 k-points, cell with vacuum): 3.1 min on 16 vCPUs (AMD EPYC).", "r²SCAN+rVV10 single point with band energies (18 atoms, 40 k-points, bands at 1 k-point): 47 s on 4 vCPUs (Intel Xeon 6975P-C).", "HSE06 single point with band energies (18 atoms, 24 k-points, bands at 1 k-point): 47 s on 32 vCPUs (AMD EPYC).", "r²SCAN+rVV10 single point with band energies (18 atoms, 24 k-points, bands at 1 k-point): 28 s on 4 vCPUs (AMD EPYC).", "r²SCAN+rVV10 single point with band energies, 3 runs (cell with vacuum): from 3.1 min (54 atoms, 14 k-points, bands at 21 k-points) to 13 min (144 atoms, 4 k-points, bands at 9 k-points) on 16 vCPUs (AMD EPYC), summing to 29 min.", "r²SCAN+rVV10 single point with band energies (108 atoms, 28 k-points, bands at 17 k-points, cell with vacuum): 15 min on 32 vCPUs (AMD EPYC).", "r²SCAN+rVV10 single point, 21 runs: from 23 s (36 atoms, 8 k-points, cell with vacuum) to 10 min (72 atoms, 42 k-points, cell with vacuum) on 16 vCPUs, summing to 58 min.", "r²SCAN+rVV10 single point, 2 runs (108 atoms, 28 k-points, cell with vacuum): 4.9 to 8.6 min each on 32 vCPUs (AMD EPYC).", "HSE06 single point, 3 runs (cell with vacuum): from 2.4 min (36 atoms, 8 k-points) to 26 min (72 atoms, 6 k-points) on 16 vCPUs (AMD EPYC), summing to 32 min.", "r²SCAN+rVV10 relaxation in a fixed cell, 7 runs (cell with vacuum): from 1.7 min (54 atoms, 10 k-points, 5 steps) to 34 min (144 atoms, 4 k-points, 9 steps) on 16 vCPUs (AMD EPYC), summing to 75 min.", "r²SCAN+rVV10 relaxation in a fixed cell (108 atoms, 15 k-points, cell with vacuum, 7 steps): 8.8 min on 32 vCPUs (AMD EPYC).", "Together these used 80 vCPU-hours.", "These runs were for 8 cuts of its faces together."]}}